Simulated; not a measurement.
{"formula": "Cs2NpBr4Cl2", "space_group": "C2/m", "property": "band gap", "method": {"name": "HSE06, without phonons or spin–orbit coupling", "program": "dft", "known_error": "We have no test on such magnets, and in our tests on four magnetic dioxides of actinides HSE06 missed the measured gap by 0.3 eV on average."}, "notes": ["Whether the gap is direct is judged in the zone of the magnetic cell, which is twice as large as the crystal's primitive cell and folds its bands.", "Spin–orbit coupling, which is left out, splits a partly filled f shell, and may change this gap markedly.", "The remaining notes are on the crystal's structure and ground state.", "A partly filled 5f shell has several states in r²SCAN, and a calculation can end in one that is up to 0.1 eV per atom above the lowest, with another gap and another ranking of the magnetic orders.", "The ground state's moments on neptunium are the spins alone, without the orbital moments that spin–orbit coupling brings. The real moments on neptunium, and their order, may be quite different, or they may vanish.", "r²SCAN puts the filled 5f levels of neptunium too high and the empty ones too low, so the real gap may be much wider than r²SCAN's, as it was by 1.5 to 2 eV in our tests of three dioxides.", "r²SCAN+rVV10 can choose the wrong magnetic order, or give one to a crystal that really has none."], "caution": "The crystal's structure or ground state is in some doubt; see the notes after the results.", "values": {"band_gap_eV": 3.25, "gap_type": "direct", "least_direct_gap_eV": 3.25, "band_gap_with_spin_orbit_eV": null}, "structure": {"cell": {"a": 13.095, "b": 7.733, "c": 6.204, "beta": 91.66}, "sites": [["Cs", "4i", 0.3314, 0, 0.7387], ["Np", "2a", 0, 0, 0], ["Br", "8j", 0.0884, 0.2562, 0.7572], ["Cl", "4i", 0.164, 0, 0.2443]], "relaxed_in": "r²SCAN+rVV10", "starting_structure": "a calculated one from the Alexandria database"}, "ground_state": {"method": "r²SCAN+rVV10", "program": "dft", "energy_above_hull_meV_per_atom": 7, "band_gap_eV": 1.74, "band_gap_with_spin_orbit_eV": 1.57, "magnetic_order": "antiferromagnetic", "kind_of_order_is_decided_in_this_method": false}, "notes_on_the_results": {"notes": ["HSE06 with spin–orbit coupling isn't set up here for magnets. The change that the coupling makes in r²SCAN+rVV10 would leave a gap of 3.08 eV, but what it does to this partly filled shell there needn't hold in HSE06.", "The remaining notes are on the crystal's structure and ground state.", "The magnetic order is undecided, since the lowest states are too close to rank with confidence.", "The gap depends on the order: in r²SCAN+rVV10 and on the same k-points, another state, with a net moment of 3.0 μB per formula unit, has a gap that is 0.18 eV narrower."]}, "run_times": {"this_property": ["HSE06 single point with band energies, 2 runs (18 atoms, 18 k-points, bands at 8 k-points, spin-polarised): 7.8 to 16 min each on 32 vCPUs (Intel Xeon).", "PBEsol+U single point, 2 runs (18 atoms, 6 k-points, spin-polarised): 43 to 75 s each on 4 vCPUs (Intel Xeon).", "PBEsol+U single point (18 atoms, 6 k-points, spin-polarised): 28 s on 16 vCPUs (AMD EPYC).", "PBEsol+U search for the lowest filling of the orbitals (18 atoms, 6 k-points, spin-polarised, light settings): 5.2 min on 4 vCPUs (Intel Xeon).", "Together these used 14 vCPU-hours."]}}